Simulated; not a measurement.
{"formula": "Y2Ge2O7", "space_group": "Fd-3m", "property": "point defect", "of": {"defect": "Cl on O's site", "site": ["O", "48f", 0.4236, 0.125, 0.125]}, "method": {"name": "r²SCAN supercell at one k-point, searched from several starting structures in PBEsol, corrected for its size, and set against HSE06's band edges", "program": "VASP 6.6.1, with our DFT code for the band edges and the permittivity, and pydefect 0.10.1 for the correction", "known_error": "Twenty donors' levels were 0.15 eV from measured ones on average, but the seven deeper than 0.1 eV were 0.4 off and the worst 1.4; formation energies were 0.5 eV off for Schottky and Frenkel pairs, nearly all in halides, and a like calculation of neutral oxygen vacancies was 0.8 eV off."}, "notes": ["The remaining notes are on the crystal's structure and ground state.", "The gap in r²SCAN is typically 20 to 30% too narrow, by our tests."], "caution": "Some of these results are doubtful; see the notes after them.", "structure": {"origin_choice": 2, "cell": {"a": 9.915}, "sites": [["Y", "16c", 0, 0, 0], ["Ge", "16d", 0.5, 0.5, 0.5], ["O", "8a", 0.125, 0.125, 0.125], ["O", "48f", 0.4236, 0.125, 0.125]], "relaxed_in": "r²SCAN", "starting_structure": "a calculated one from the Materials Project"}, "values": {"host_band_gap_eV": 5.19, "stable_charges": null, "transition_levels": [{"charges": "+1/0", "above_valence_band_eV": null, "below_conduction_band_eV": null}, {"charges": "0/-1", "above_valence_band_eV": null, "below_conduction_band_eV": null}], "formation_energy_with_fermi_level_at_valence_band_top_eV": {"+1": -0.29, "0": null, "-1": 9.95}, "formation_energy_with_fermi_level_in_mid_gap_eV": 2.3, "growth_for_these_energies": {"favours_the_defect": "most", "chemical_potentials_from_elements_at_0_K_eV": {"Cl": -1.45, "O": -2.73}, "in_equilibrium_with": ["elemental Ge", "solid GeO₂ from the Materials Project", "solid YCl₃ from the Materials Project"]}, "unpaired_electrons": {"+1": 0, "0": 1, "-1": 0}}, "ground_state": {"method": "r²SCAN", "program": "our DFT code", "energy_above_hull_meV_per_atom": 0, "magnetic_order": "none"}, "notes_on_the_results": {"notes": ["Charges from +1 to −1 were calculated, in a supercell of 88 atoms whose images lie 9.9 Å apart. There, at one mean-value k-point, away from Γ, VASP relaxed eleven defect structures with PBEsol, and then, with r²SCAN, the best at each charge that the defect held. A relaxation stops, often at its first step in the second functional, once it is predicted to gain under 4 meV more in the first or 8 meV in the second, and that gain is counted. One that runs out of steps may have up to 50 meV left. The size correction (after Kumagai and Oba) uses a static permittivity of 16.7. Of two sites it is on the one that is lowest at a charge of +1, by 2.61 eV in PBEsol. Its other charges were started only there, and on another site its levels may differ.", "Aligned by the mean electrostatic potential, HSE06's valence-band top lies 0.81 eV below r²SCAN's, and its conduction-band bottom 0.31 eV above r²SCAN's, whose gap is 4.07 eV with the supercell's settings. Unless it is said below, a deep level stays put while those edges move, so its depth changes by that edge's shift.", "At a charge of +1, it has 2 Ge at 2.22 Å, 4 O at 2.63 Å and 2 Y at 2.67 Å, where O had 2 Ge at 1.91 Å, 2 Y at 2.46 Å and 4 O at 2.57 Å. At a charge of −1, it has 2 Ge at 2.19 to 2.33 Å and 2 Y at 2.68 Å, where O had 2 Ge at 1.91 Å and 2 Y at 2.46 Å. At a charge of 0 the defect has the localised electron. 36% of its orbital is on one Ge, with 30% in all on three O nearby. The Ge's 5 bonds to O, of 1.79 to 1.91 Å, lengthen by between 0.05 and 0.23 Å, and its bond to Cl, of 2.22 Å, lengthens by 0.06 Å.", "At a charge of −1 the extra electrons spread widely from each of the search's usual starting structures that settled in PBEsol, whose conduction band lies too low. So three distorted starting structures were relaxed again at a k-point where that band lies 0.86 eV higher. The lowest structure that kept those electrons localised was relaxed in r²SCAN at the usual k-point, and kept them there too.", "These further numbers aren't settled. The distortion that traps the electron costs 1.51 eV, so that its light would peak at 3.58 eV.", "At a charge of 0 the electron is loosely trapped. In our tests such ones came out up to 1.1 eV deeper than in HSE06, so that charge's energy and levels aren't settled.", "These numbers aren't settled, and are only for information. The charges that came out stable are +1, 0 and −1. With the Fermi level at the valence-band top, the formation energy came out at 4.79 eV at a charge of 0. A localised carrier's energy is from an orbital of the distorted cell without it, and moves with its band edge from r²SCAN to HSE06. Counted from the valence-band top, the runs put the level (+1/0) at 5.08 eV and the level (0/−1) at 5.16 eV.", "Cl₂ and O₂ are taken as no richer than at 1000 K and 1 bar, and all else is at 0 K. With the Fermi level less than 0.29 eV above the valence-band top its energy is below zero, so it would form until it had pushed the Fermi level back. The supercell's shape and volume were held, and the strain around this Cl reaches its images, so the formation energies may be too high or too low.", "Only the nearest neighbours are listed, so longer bonds may be left out. HSE06 often makes so wide a gap too narrow, by a few tenths of an eV or, in the widest, by over 2 eV, so levels may lie further from one edge or both than is given, and one just inside the true gap may be missed. The edges' error also passes into the formation energies of charged states, and of those with a shallow or localised carrier."]}, "run_times": {"this_property": ["Our DFT code, r²SCAN single point (22 atoms, 4×4×4 k-mesh): 6 s on 4 vCPUs (Intel Xeon 6975P-C).", "Our DFT code, HSE06 single point with band energies, 2 runs (22 atoms, 3×3×3 k-mesh, bands at 1 k-point): 18 to 24 s each on 16 vCPUs (AMD EPYC).", "Our DFT code, r²SCAN single point with band energies (22 atoms, 4×4×4 k-mesh, bands at 4 k-points): 7 s on 4 vCPUs (Intel Xeon 6975P-C).", "Our DFT code, r²SCAN DFPT Γ-point phonons, permittivity and Born charges with their ground state (22 atoms, 4×4×4 k-mesh, further k-points of its own for the field's response): 7.3 min on 4 vCPUs (AMD EPYC 7R43).", "pydefect, finite-size charge corrections, 14 runs: 2 to 5 s each on 4 vCPUs, summing to 40 s.", "Its runs, timed or not, include those on the perfect crystal, and any on an element, but not those behind its hull of competing phases."]}}